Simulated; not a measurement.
{"formula": "Ca2YBiO6", "space_group": "R-3", "property": "band gap under pressure", "method": {"name": "r²SCAN, from cells of slightly less and more volume with the shape and atoms relaxed, at 0 K", "program": "dft", "known_error": "In our tests of r²SCAN on nine mostly stiff crystals without moments, the gap's dE/d ln V was on average 1.0 eV from the measured one and its dE/dP 7 meV per GPa, though a soft crystal's error per GPa can be many times that."}, "notes": ["The slopes leave out spin–orbit coupling, which can change them.", "The remaining notes are on the crystal's structure and ground state.", "The gap in r²SCAN is typically 20 to 30% too narrow, by our tests."], "caution": "The crystal's structure or ground state is in some doubt; see the notes after the results.", "values": {"gap_slope_with_pressure_meV_per_GPa": 74.3, "gap_slope_with_log_volume_eV": -8.98, "least_direct_gap_slope_with_log_volume_eV": -8.44, "hydrostatic_bulk_modulus_GPa": 121}, "structure": {"cell": {"a": 5.853, "c": 14.456}, "sites": [["Ca", "6c", 0, 0, 0.2774], ["Y", "3a", 0, 0, 0], ["Bi", "3b", 0, 0, 0.5], ["O", "18f", 0.0277, 0.4045, 0.2545]], "relaxed_in": "r²SCAN", "starting_structure": "a calculated one from the Alexandria database"}, "ground_state": {"method": "r²SCAN", "program": "dft", "energy_above_hull_meV_per_atom": 18, "band_gap_eV": 2.91, "band_gap_with_spin_orbit_eV": 2.95, "magnetic_order": "none"}, "notes_on_the_results": {"notes": ["With 2% less and more volume (steps of 0.02 in ln V), and the shape and atoms relaxed, the pressure changes by +2.52 and −2.31 GPa, which is a bulk modulus of 121 GPa. Each 1% of volume changes a by 0.25% and c by 0.50%.", "The r²SCAN gap changes by +180 meV when squeezed and by −179 meV when stretched, so dE/d ln V is −8.98 eV and dE/dP is 74.3 meV per GPa.", "The least direct gap changes by +169 meV when squeezed and by −168 meV when stretched, so its dE/d ln V is −8.44 eV and its dE/dP is 69.8 meV per GPa.", "The remaining notes are on the crystal's structure and ground state.", "Another structure of this formula, one from Alexandria in space group R3, lies 18 meV per atom below the crystal."]}, "run_times": {"this_property": ["r²SCAN relaxation in a fixed cell, 5 runs (10 atoms, 320 k-points): from 7 s (1 step) to 13 s (4 steps) on 16 vCPUs, summing to 47 s.", "r²SCAN single point with band energies, 3 runs (10 atoms, 4×4×4 k-mesh, bands at 44 k-points): 8 to 10 s each on 4 vCPUs (AMD EPYC), summing to 27 s.", "Together these used 14 vCPU-minutes."]}}